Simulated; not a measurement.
{"formula": "Ba4PbBr10", "space_group": "Immm", "property": "relaxed structure and formation energy", "method": {"name": "r²SCAN+rVV10", "program": "dft"}, "notes": ["A learned potential took the relaxation's first steps, and DFT finished it. No distortion of lower symmetry was looked for, except any that an order of spins or orbitals brings, so the crystal may be unstable against one.", "The values with spin–orbit coupling rest on a further run, with no atom moved. All the others leave it out. In our tests on four compounds of Pb, formation energies lay 0.12 eV per atom below measured enthalpies on average without the coupling, and 0.03 below with it.", "The hull is built from a list of measured and predicted phases of these elements, in the same method. Most of those were relaxed by a learned potential and then loosely by DFT, which in a few left the potential's cell as it was.", "Without spin–orbit coupling, which lowers free atoms of Tl, Pb, Bi and Po, the cohesive energy is too high.", "A label such as Ba1 counts that element's sites, in the structure's order.", "The formation energy is relative to bcc Ba, fcc Pb and solid Br₂.", "Our list of phases has no other structure of this formula, so none was compared.", "Without spin–orbit coupling, the gap in r²SCAN+rVV10 of a halide of Tl or Pb is typically about 10% too narrow.", "With spin–orbit coupling a gap in r²SCAN+rVV10 is usually too narrow, so it needn't be nearer the real one than the gap without."], "structure": {"cell": {"a": 5.379, "b": 7.602, "c": 26.76}, "sites": [["Ba", "4i", 0, 0, 0.1985], ["Ba", "4i", 0, 0, 0.4024], ["Pb", "2a", 0, 0, 0], ["Br", "4h", 0, 0.2639, 0.5], ["Br", "8l", 0, 0.2457, 0.096], ["Br", "8l", 0, 0.2483, 0.3008]], "relaxed_in": "r²SCAN+rVV10", "before_relaxation": {"source": "a calculated one, made by putting other elements into a structure from the Materials Project or the Crystallography Open Database and relaxing it with the learned potential PET-OMat", "space_group": "Immm", "cell": {"a": 5.469, "b": 7.73, "c": 27.251}, "sites": [["Ba", "4i", 0, 0, 0.1984], ["Ba", "4i", 0, 0, 0.4027], ["Pb", "2a", 0, 0, 0], ["Br", "4h", 0, 0.2641, 0.5], ["Br", "8l", 0, 0.2452, 0.0958], ["Br", "8l", 0, 0.2483, 0.3009]]}}, "values": {"formation_energy_eV_per_atom": -2.224, "energy_above_hull_meV_per_atom": 32, "cohesive_energy_eV_per_atom": 4.01, "band_gap_eV": 3.96, "gap_is_direct": false, "least_direct_gap_eV": 4.13, "density_g_per_cm3": 4.72, "volume_Å3_per_atom": 36.47, "magnetic_order": "none", "formation_energy_with_spin_orbit_eV_per_atom": -2.201, "band_gap_with_spin_orbit_eV": 3.26, "least_direct_gap_with_spin_orbit_eV": 3.26, "dimensions_of_bonding": 3, "is_polar": false, "nearest_neighbours_Å": {"Pb–Br": 3.18, "Ba–Br": 3.29}, "neighbours": {"Ba1": "8 Br (4 at 3.30 and 4 at 3.32 Å) [BaBr₈ cube]", "Ba2": "8 Br (2 at 3.29 and 6 at 3.31 Å) [BaBr₈ cube]", "Pb": "8 Br (4 at 3.18 and 4 at 3.23 Å) [PbBr₈ cube]", "Br1": "2 Pb at 3.23 Å and 2 Ba at 3.29 Å", "Br2": "1 Pb at 3.18 Å and 3 Ba (2 at 3.31 and 1 at 3.32 Å)", "Br3": "4 Ba (2 at 3.30, 1 at 3.31 and 1 at 3.32 Å)"}, "lowest_mixture_of_other_formulas": [{"formula": "BaBr2", "space_group": "Pnma", "share_of_atoms": 0.8, "formation_energy_eV_per_atom": -2.556, "structure_is_from": "the Materials Project"}, {"formula": "PbBr2", "space_group": "Pnma", "share_of_atoms": 0.2, "formation_energy_eV_per_atom": -1.055, "structure_is_from": "the Materials Project"}], "energy_above_that_mixture_meV_per_atom": 32}, "notes_on_the_results": {"notes": ["Through its 8 Br, Ba1 shares edges with 11 Ba and 1 Pb. Through its 8 Br, Ba2 shares edges with 8 Ba and 4 Pb. Through its 8 Br, Pb shares edges with 10 Ba and 2 Pb.", "No moments survive from a start with parallel spins.", "The band gap is indirect, from the zone-boundary point k = (0.5, 0, 0.5) to the zone-boundary point k = (0, 0.5, 0.5). The least direct gap lies at the zone-boundary point k = (0, 0.5, 0.5). Here k is in the reciprocal axes of the conventional cell."], "on_the_method": {"known_error": "On compounds with a large volume per atom in our tests, it missed measured formation enthalpies by 0.06 eV per atom and volumes by 1.7% on average. Its competing phases and elements may have used any of our builds. Put on one zero, their energies agreed within 0.13 meV per atom in nine of ten, but about one magnetic run in fifty ended in another state."}}, "run_times": {"relaxation_and_ground_state": ["r²SCAN+rVV10 single point, 2 runs (15 atoms, 15 k-points): 8 s and 14 s (spin-polarised) on 4 vCPUs (Intel Xeon).", "r²SCAN+rVV10 relaxation, 2 runs (15 atoms): 13 s (15 k-points, 5 steps) and 13 s (80 k-points, 2 steps) on 16 vCPUs (Intel Xeon).", "r²SCAN+rVV10 single point with band energies, 2 runs (15 atoms, 15 k-points): 7 s (bands at 25 k-points) and 14 s (bands at 38 k-points) on 16 vCPUs.", "r²SCAN+rVV10+SOC single point with band energies, 2 runs (15 atoms, 15 k-points): 17 s (with a search for the band edges over many further k-points) and 26 s (bands at 9 k-points) on 16 vCPUs (Intel Xeon).", "Together these used 25 vCPU-minutes."]}}